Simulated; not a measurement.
{"formula": "Na2AlSi3O8(OH)", "space_group": "P-1", "property": "lattice thermal conductivity", "of": {"temperature_K": 600}, "method": {"name": "the phonons' Boltzmann equation with three-phonon, four-phonon and isotope scattering, and wave-like tunnelling between branches, on forces from r²SCAN", "program": "The DFT code, phono3py 4.13 and FourPhonon 1.3, with our own scripts for the force constants", "known_error": "In our tests near 300 K, some in PBEsol, crystals that were too anharmonic for this method or had imaginary modes came out at 0.3 to 4 times the measured value."}, "notes": ["An element's sites are numbered in the order in which the structure lists them.", "Wavevectors q are in the reciprocal axes of the conventional cell.", "The remaining notes are on the crystal's structure and ground state.", "The gap in r²SCAN is typically 20 to 30% too narrow, by our tests."], "caution": "Some of these results are doubtful; see the notes after them.", "values": {"conductivity_W_per_m_K": null}, "structure": {"cell": {"a": 7.184, "b": 7.265, "c": 8.646, "alpha": 80.21, "beta": 79.17, "gamma": 64.34}, "sites": [["Na", "2i", 0.1151, 0.215, 0.0545], ["Na", "2i", 0.2615, 0.4132, 0.4429], ["Al", "2i", 0.4545, 0.8038, 0.8528], ["H", "2i", 0.0866, 0.4337, 0.7498], ["Si", "2i", 0.0823, 0.0941, 0.6939], ["Si", "2i", 0.3068, 0.9453, 0.3636], ["Si", "2i", 0.3934, 0.4021, 0.813], ["O", "2i", 0.0266, 0.331, 0.6472], ["O", "2i", 0.126, 0.9558, 0.269], ["O", "2i", 0.1397, 0.4997, 0.8195], ["O", "2i", 0.2018, 0.9977, 0.8502], ["O", "2i", 0.2309, 0.9543, 0.5504], ["O", "2i", 0.3649, 0.1334, 0.2869], ["O", "2i", 0.4567, 0.2371, 0.9653], ["O", "2i", 0.4771, 0.5764, 0.7958], ["O", "2i", 0.4942, 0.278, 0.6524]], "relaxed_in": "r²SCAN", "starting_structure": "a measured one from the Crystallography Open Database"}, "ground_state": {"method": "r²SCAN", "program": "dft", "energy_above_hull_meV_per_atom": 0, "magnetic_order": "none"}, "notes_on_the_results": {"notes": ["The conductivity isn't settled, since at 600 K the calculated widths of its phonons are on average 8.0% of their frequencies, and we trust this perturbation theory only up to 8%. Without four-phonon scattering, whose calculated rates are unsure once they are so high, the mean width would be 4.2%. The fitted force constants give no imaginary phonon.", "The solution itself came to 1.61 W/(m K), as a mean over directions. That and the figures below may be far off, and count as no values. In our tests, crystals that were too anharmonic mostly came out at 0.4 to 0.9 times their measured conductivities, but CuI at 4 times. The force constants were fitted to the forces in 142 randomly displaced supercells, with Born charges found by perturbation theory with r²SCAN.", "By direction, the solution came to 1.74 W/(m K) along a, 1.73 along b and 1.60 along c, and its principal values are 1.36, 1.58 and 1.89. The lowest lies 32° from the normal to a and c.", "The heat capacity is 2.80 MJ/(m³ K). In displacements as large as classical thermal motion's, the cubic forces are 20% of the harmonic ones. The strongest bonds set that figure, which says little of a loosely held atom. Over all the modes, most of which carry little heat, the phonons' widths are on average 8.0% of their frequencies, and would be 4.2% without four-phonon scattering. Four-phonon collisions make 29% of the scattering of those that carry the heat.", "Half of the heat is carried by phonons below 67 cm⁻¹, and nine tenths below 562, in a spectrum that reaches 2399 and whose widest gap runs from 1292 to 2313. Half is carried by free paths of over 3.3 nm, in modes that hold 0.71% of the heat capacity. Half is carried by phonons that are faster than 2.9 km/s, and half by those that live longer than 1.0 ps. These medians follow whichever modes still carry the heat, so more scattering can raise them.", "By frequency, in steps of 100 cm⁻¹ from zero, the shares of the heat are 61, 10, 7, 6, 5, 3 and 4%, with 5% above 700. By branch, counted from the lowest at each wavevector, the first 6 carry 16, 33, 9, 1, 1 and 1%, and the other 90 together 38%.", "These are the 8 modes with the largest shares of the heat on this mesh of 125 wavevectors, each with its number of equivalent wavevectors, its frequency, speed and lifetime, and their joint share: branch 2 at q = (0, 0, 1/5), ×2, 32 cm⁻¹, 4.1 km/s, 10 ps, 6.2%; branch 2 at q = (0, 1/5, 0), ×2, 40 cm⁻¹, 3.7 km/s, 6.6 ps, 4.4%; branch 2 at q = (1/5, 0, 0), ×2, 42 cm⁻¹, 4.0 km/s, 5.6 ps, 4.3%; branch 2 at q = (0, 1/5, 1/5), ×2, 46 cm⁻¹, 3.8 km/s, 5.5 ps, 3.2%; branch 2 at q = (1/5, 0, 1/5), ×2, 45 cm⁻¹, 3.5 km/s, 5.9 ps, 3.0%; branch 1 at q = (1/5, 1/5, 0), ×2, 40 cm⁻¹, 3.4 km/s, 4.0 ps, 2.2%; branch 1 at q = (0, 0, 1/5), ×2, 29 cm⁻¹, 3.6 km/s, 4.2 ps, 2.0%; branch 3 at q = (0, 0, 1/5), ×2, 42 cm⁻¹, 4.9 km/s, 2.0 ps, 1.8%. The modes nearest Γ also stand for the longer waves that the mesh misses, so their shares, and those of the lowest frequencies, depend on the mesh. The four-phonon rates are sampled at random, so the lifetime and share of a mode that is scattered mostly that way can be far off.", "It would be 23% higher without four-phonon scattering, the same with one isotope of each element, and the same by relaxation times, which treat every collision as resisting the flow. Tunnelling between modes gives 59% of it, or 0.95 W/(m K), which is left out of the shares of the heat above. Our own correction for the longest sound waves, which phono3py's mesh samples poorly, gives 7% of the conductivity. In grains of 100 nm, whose walls scatter every phonon, it is 1.55 W/(m K), or 96% as much. That includes 0.95 W/(m K) of tunnelling, which was calculated again with the walls' scattering added to the modes' widths. Of the heat in those grains, tunnelling aside, half is carried below 72 cm⁻¹ and nine tenths below 579, and the lowest three branches carry 55%. With tunnelling, the conductivity within such a grain is 1.69 W/(m K) along a, 1.68 along b and 1.53 along c. Tunnelling isn't calculated again for the mean values without four-phonon scattering and with one isotope of each element, but is held at 0.95 W/(m K).", "By the fitted force constants, the lowest optical mode at Γ is 74 cm⁻¹, with 61% of its kinetic energy on O (16% on O5 and 15% on O6), 22% on Na (15% on Na1) and 13% on Si; and the lowest mode of the waves that double the cell, at q = (0, 0, 1/2), is 60 cm⁻¹, with 52% of its kinetic energy on O, 26% on Si (10% on Si1) and 18% on Na (16% on Na2). A mode can be low because its atoms are heavy, so these shares needn't show which atom is held most loosely.", "At 600 K its phonons are strongly damped. Heat then also shifts their frequencies, which is left out, and can change the value by a third or more. Hydrogen's zero-point motion is large, and its effect on the force constants is left out. In our test, r²SCAN gave LiH 1.5 times its measured conductivity, and NaH 3 times a pressed pellet's.", "A separate calculation of its harmonic spectrum, by frozen waves, found no imaginary mode at its own wavevectors."]}, "run_times": {"this_property": ["Drawing of randomly displaced supercells: 7 s on 4 vCPUs (Intel Xeon).", "r²SCAN single point, 136 runs: from 5 s (96 atoms, 4 k-points) to 42 s (160 atoms, 6 k-points) on 16 vCPUs, summing to 32 min.", "r²SCAN single point, 10 runs (96 atoms, 2 k-points): 17 to 25 s each on 4 vCPUs (Intel Xeon), summing to 3.5 min.", "r²SCAN DFPT permittivity and Born charges with their ground state (32 atoms, 36 k-points, further k-points of its own for the field's response): 34 s on 16 vCPUs (Intel Xeon).", "phono3py and FourPhonon, phonon Boltzmann transport with three-phonon scattering and randomly sampled four-phonon processes, after a fit of force constants to given forces (32 atoms, 125 three-phonon q-points): 28 min on 32 vCPUs (AMD EPYC).", "Together these used 24 vCPU-hours."]}}